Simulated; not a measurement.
{"formula": "Hg3CdS4", "space_group": "Pmn2_1", "property": "orbital make-up of the electronic states", "method": {"name": "r²SCAN+rVV10, with Löwdin's projections of the states", "program": "our DFT code", "known_error": "In our tests on 61 crystals, our DFT code and VASP agreed within 0.05 eV on a centre and 1 point on a share nine times in ten, but another choice of orbitals often changes a share by 10 to 60% of itself, and typically moves a centre by 0.1 eV, or by 0.3 for an early metal's d and 0.7 for a metal's p."}, "notes": ["Our DFT code projects the states on free atoms' orbitals, made orthogonal by Löwdin's method, and our own script averages over energy, so counts and shares are approximate.", "A shell's centre is the mean energy of the middle 80% of its filled states, over all its element's atoms, and its marks are the means around their 10% and 90% points. Its count includes its share of the bonds, so a formally empty shell has one too.", "In our tests against measurement (in arXiv:1505.05245 and arXiv:2007.11150), r²SCAN put the d states of Zn and Cd 1.6 to 3.2 eV too high.", "Energies are from the valence-band top, and states are counted down to −17 eV. A shell may have gaps between its marks, so its centre is a mean and needn't be a level. Weight in a distant band can pull a mark far out, and the centre too.", "The shares of the highest filled and the lowest empty state are means over any states that are degenerate with them. Those within 0.3 eV can differ, since a flatter band nearby can outweigh that state.", "These states are calculated without spin–orbit coupling, which would split Hg 5d, and could mix or swap the make-up of the band edges.", "The remaining notes are on the crystal's structure and ground state.", "The ground state's two gaps alone don't show whether spin–orbit coupling has inverted the bands."], "caution": "Some of these results are doubtful; see the notes after them.", "values": {"filled_shells": {"Hg 5d": {"electrons_per_atom": 10.0, "centre_eV": -6.39, "lower_mark_eV": -6.9, "upper_mark_eV": -4.6}, "Cd 4d": {"electrons_per_atom": 10.0, "centre_eV": -8.02, "lower_mark_eV": -8.1, "upper_mark_eV": -7.4}, "S 3p": {"electrons_per_atom": 5.1, "centre_eV": -2.58, "lower_mark_eV": -6.3, "upper_mark_eV": -0.8}}, "shares_within_0.3_eV_of_the_valence_band_top_percent": {"S 3p": 85, "Hg 5d": 12, "Cd 4d": 2, "the rest": 2}, "shares_within_0.3_eV_of_the_conduction_band_bottom_percent": {"S 3p": 15, "Hg 5d": 1, "the rest": 84}, "shares_of_the_highest_filled_state_percent": {"S 3p": 85, "Hg 5d": 12, "Cd 4d": 2, "the rest": 1}, "shares_of_the_lowest_empty_state_percent": {"S 3p": 3, "the rest": 97}}, "structure": {"cell": {"a": 8.323, "b": 7.209, "c": 6.791}, "sites": [["Hg", "2a", 0, 0.1672, 0], ["Hg", "4b", 0.2497, 0.3333, 0.4999], ["Cd", "2a", 0, 0.8327, 0.4997], ["S", "2a", 0, 0.1641, 0.6231], ["S", "2a", 0, 0.8332, 0.1262], ["S", "4b", 0.2486, 0.6673, 0.6229]], "relaxed_in": "r²SCAN+rVV10", "starting_structure": "a calculated one from the Alexandria database"}, "ground_state": {"method": "r²SCAN+rVV10", "program": "our DFT code", "energy_above_hull_meV_per_atom": 36, "magnetic_order": "none"}, "notes_on_the_results": {"notes": ["At the conduction-band bottom the band is so light that few k-points lie near it, so the shares within 0.3 eV of it may be off by 10 points.", "The rest of the states lies in shells that aren't named, such as most elements' outer s, or in no orbital, as between the atoms. At the conduction-band bottom it is so large that the named shells are a poor description. Most metals' empty p shells aren't projected on, so their neighbours' counts and shares take in part of that weight.", "The remaining notes are on the crystal's structure and ground state.", "In r²SCAN+rVV10, a gap as narrow as this crystal's is often half the real one, or less."]}, "run_times": {"this_property": ["Our DFT code, r²SCAN+rVV10 single point with density of states (16 atoms, 80 k-points, 448-point k-mesh for the density of states): 65 s on 16 vCPUs (AMD EPYC)."]}}